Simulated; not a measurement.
{"formula": "RbSmMo2O8", "space_group": "Pbcn", "property": "point defect", "of": {"defect": "Rb vacancy"}, "method": {"name": "HSE06 supercell at one k-point, with the atoms held where r²SCAN left them after a search in PBEsol, and corrected for its size", "program": "VASP 6.6.1, with our DFT code for the band gap and the permittivities, and pydefect 0.10.1 for the correction", "known_error": "This sort of defect wasn't checked systematically, but donors' levels deeper than 0.1 eV were 0.3 eV from measured ones on average, and anion vacancies' 0.5 eV; it binds localised holes less deeply than our study in r²SCAN, by up to 2 eV in the widest gaps."}, "notes": ["The remaining notes are on the crystal's structure and ground state.", "Sm is calculated as trivalent, with its 4f electrons held in the core, so their moment and levels are left out. Its PAW file is pslibrary's, regenerated with an added f projector that was set by agreement with VASP.", "Sm's empty 4f level may really lie below the conduction band, and narrow the gap.", "The gap in r²SCAN is usually too narrow, unless a real 4f level lies inside it."], "caution": "Some of these results are doubtful; see the notes after them.", "values": {"stable_charges": null, "transition_levels": null}, "structure": {"cell": {"a": 5.142, "b": 19.161, "c": 8.147}, "sites": [["Rb", "4c", 0, 0.2282, 0.25], ["Sm", "4c", 0, 0.9945, 0.25], ["Mo", "8d", 0.0208, 0.4011, 0.5134], ["O", "8d", 0.1017, 0.3174, 0.9783], ["O", "8d", 0.2253, 0.4037, 0.3393], ["O", "8d", 0.2473, 0.4641, 0.0019], ["O", "8d", 0.2369, 0.41, 0.6834]], "relaxed_in": "r²SCAN", "starting_structure": "a measured one from the Crystallography Open Database"}, "ground_state": {"method": "r²SCAN", "program": "our DFT code", "energy_above_hull_meV_per_atom": 0, "magnetic_order_without_4f_moments": "none"}, "notes_on_the_results": {"notes": ["Charges from +3 to −1 were calculated, in a supercell of 96 atoms whose images lie 9.6 Å apart. There, at one mean-value k-point, away from Γ, VASP relaxed twelve defect structures with PBEsol, and then, with r²SCAN, the best at each charge that the defect held. A relaxation stops, often at its first step in the second functional, once it is predicted to gain under 4 meV more in the first or 8 meV in the second, and that gain is counted. One that runs out of steps may have up to 50 meV left. The size correction (after Kumagai and Oba) uses a static permittivity taken as 6.3 to 10.8 by axis. In our DFT code's perturbation theory with r²SCAN a polar vibration is too near zero in frequency to fix the permittivity, and that vibration is taken as real and very soft.", "VASP then ran HSE06 on three of the defect's structures and on the perfect cell, with the atoms held. Those are the states that were stable in r²SCAN or might become so, and the hybrid hasn't tested any other charge. The valence-band top is the perfect cell's highest level, moved by r²SCAN's step from its k-point to the true top, and the gap of 5.1 eV is HSE06's by our DFT code. The 4f electrons of Sm are held in the core, so any band edge, level or trapping that they would bring is left out.", "Its levels in HSE06 aren't settled, since not every run finished soundly.", "Counting from the valence-band top, the study from r²SCAN's energies, in the same gap, has (0/−1) at 1.26 eV. That study's energy at a charge of 0 isn't plain r²SCAN's, whose self-interaction tends to spread a carrier. The trapped hole's energy is taken from its orbital, as calculated in the same structure without that carrier.", "These further numbers aren't settled. By HSE06's own states, at 0 and −1, (0/−1) lies 0.78 eV above the valence-band top.", "The remaining notes are on the crystal's structure and ground state.", "Learned potentials relaxed some other structures of this formula and put them higher, and DFT didn't calculate them, so one may still be lower."]}, "run_times": {"this_property": ["Our DFT code, r²SCAN single point (48 atoms, 12 k-points): 25 s on 4 vCPUs (Intel Xeon).", "Our DFT code, HSE06 single point with band energies (48 atoms, 8 k-points, bands at 1 k-point): 2.6 min on 32 vCPUs (Intel Xeon).", "Our DFT code, r²SCAN single point with band energies (48 atoms, 24 k-points, bands at 4 k-points): 14 s on 16 vCPUs (AMD EPYC).", "Our DFT code, r²SCAN DFPT Γ-point phonons, permittivity and Born charges with their ground state (48 atoms, 12 k-points): 37 min on 16 vCPUs (Intel Xeon).", "pydefect, finite-size charge corrections, 21 runs: 2 to 4 s each on 4 vCPUs, summing to 54 s.", "Its runs, timed or not, include those on the perfect crystal, and the semilocal search for the defect's structures."]}}